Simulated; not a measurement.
{"series": "Capture at the levels of Nb_Hf–F_i in monoclinic HfO₂", "what_changes": "the charge", "about": "These values are gathered from the members' own records, and the series may have further members that aren't given here. A pair of members is compared in the methods that have both. The methods disagree on it if two put it in opposite orders, each by more than any stated margin, and it's otherwise too close to tell if one is within that margin. Signs are counted likewise. A percentage is null where the mean size is within the margin. Agreement between methods doesn't show that they're right.", "quantities": [{"quantity": "the level above the valence band, in eV", "methods_and_checks": ["DFT, in supercells of 120 to 224 sites, with the screened hybrid HSE06, r²SCAN with 1/ε∞ of exact exchange (DD-r²SCAN), the middle-range hybrid HISS and plain r²SCAN. Each has its own band edges and its own curves, along the line between the two charges' minima. A small v is a vacancy. HSE06's levels passed their lab check, missing 55 measured ones, mostly in Si, Ge and GaN, by 0.13 eV on average (10% of the gap), while HISS's and r²SCAN's failed it. HSE06's differences within a host missed by 0.14 eV, nearly their own mean size, its only three in oxides were about 0.4 eV too shallow, and no gate oxide or silicon nitride was checked."], "members": [{"member": "(+1/0)", "HSE06": 1.03, "DD-r²SCAN": 1.51, "HISS": 1.53, "r²SCAN": 0.4}, {"member": "(-1/-2)", "HSE06": 4.66, "DD-r²SCAN": 5.01, "HISS": 5.19, "r²SCAN": 3.89}], "agreement": {"margin": 0.03, "all methods": {"on_each_member's_sign": {"agree": 2, "disagree": 0}, "on_each_pair's_order": {"disagree": 0}}, "DD-r²SCAN against HSE06": {"on_each_member's_sign": {"agree": 2, "disagree": 0}, "on_each_pair's_order": {"disagree": 0}, "mean_difference": 0.415, "mean_absolute_difference_as_percent_of_the_mean_size": 14.6, "mean_absolute_difference_in_changes_between_members_as_percent_of_their_mean_size": 3.6}, "HISS against HSE06": {"on_each_member's_sign": {"agree": 2, "disagree": 0}, "on_each_pair's_order": {"disagree": 0}, "mean_difference": 0.515, "mean_absolute_difference_as_percent_of_the_mean_size": 18.1, "mean_absolute_difference_in_changes_between_members_as_percent_of_their_mean_size": 0.8}, "r²SCAN against HSE06": {"on_each_member's_sign": {"agree": 2, "disagree": 0}, "on_each_pair's_order": {"disagree": 0}, "mean_difference": -0.7, "mean_absolute_difference_as_percent_of_the_mean_size": 24.6, "mean_absolute_difference_in_changes_between_members_as_percent_of_their_mean_size": 3.9}}}, {"quantity": "the mean of the two charges' relaxation energies, in eV", "methods_and_checks": ["DFT, in supercells of 120 to 224 sites, with the screened hybrid HSE06, r²SCAN with 1/ε∞ of exact exchange (DD-r²SCAN), the middle-range hybrid HISS and plain r²SCAN. Each has its own band edges and its own curves, along the line between the two charges' minima. A small v is a vacancy. These missed their lab check: 20 in HSE06, mostly in GaN, were too large by 0.17 eV on average (53% of their mean), as an offset and not a factor, though changes within a host were good to 28%."], "members": [{"member": "(+1/0)", "note": "HSE06's, DD-r²SCAN's and r²SCAN's rest on an extended curve.", "HSE06": 1.53, "HISS": 1.69, "r²SCAN": 1.34}, {"member": "(-1/-2)", "HSE06": 0.93, "DD-r²SCAN": 0.98, "HISS": 1.02, "r²SCAN": 0.82}]}, {"quantity": "the classical barrier to capturing an electron, in eV, where the level is in the gap and the curves give one under 2.5", "methods_and_checks": ["DFT, in supercells of 120 to 224 sites, with the screened hybrid HSE06, r²SCAN with 1/ε∞ of exact exchange (DD-r²SCAN), the middle-range hybrid HISS and plain r²SCAN. Each has its own band edges and its own curves, along the line between the two charges' minima. A small v is a vacancy. These missed their lab check: half of 16 in HSE06 were 0.12 to 2.3 eV where the measured activation energy is under 0.09, so a high one doesn't show that the real capture is slow."], "members": [{"member": "(+1/0)"}, {"member": "(-1/-2)", "note": "HSE06's rests on an extended curve.", "HSE06": 0.01, "DD-r²SCAN": 0.09, "HISS": 0.03, "r²SCAN": 0.0}]}]}